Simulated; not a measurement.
{"step": "Al(N(CH3)2)3* → Al(N(CH3)2)2* + N(CH3)2*", "covered_by": "Al*, 31 in the cell, or 15.3 a nm²", "face": "Al₃Sc(111)", "about": "Part of a network of reactions for the thermal atomic layer deposition of Al3Sc on itself. The slab was cut from the crystal at rev-vdW-DF2's lattice (a = 4.094 Å), and is 7.3 Å thick, with its lowest 50% of atoms held and Al and Sc outermost. In rev-vdW-DF2 it had the lowest surface energy of 9 endings of 5 low-index faces that aren't polar, each in its smallest cell, at chemical potentials midway between those of the film's equilibria with its two neighbouring solids. In rev-vdW-DF2's tests of this slab with Cl, CO and an adatom, a finer k-mesh than the energies' moved an energy of adsorption by up to 0.03 eV (2.3%), a wider cell (where the site was the same) by 0.04 eV (2.8%), and more held layers by 0.11 eV (7.6%), where the percentages are of those energies' mean size.", "method": "Plane-wave PAW DFT in our DFT code. rev-vdW-DF2 made the structures and vibrations, from starts that learned potentials proposed, and r²SCAN+rVV10, optB88-vdW and RPBE are single points on those structures. optB88-vdW is close kin to rev-vdW-DF2, so their agreement shows little. RPBE has no dispersion, so it binds large fragments too weakly, to the slab and to each other. A star marks what is adsorbed. Energies are electronic, with no zero-point energy unless they say so. PET-MAD ran with D3 dispersion. The slab is Al84Sc28, with its lowest 56 atoms held, in a cell of 2.03 nm² by 30 Å, with a dipole correction. Its k-mesh is 2×2 shifted for structures and 2×2 shifted for energies, which are extrapolated from a Gaussian smearing of 0.2 eV. Each energy had a search for lower electronic states. rev-vdW-DF2's also tested for a magnet, and the other methods have spin only where it found one. In a bond or a structure the slab's atoms are marked (s) and the layer's (l), and z is from the slab's highest atom under the layer alone. Atoms count as bonded within 1.22 times the sum of their covalent radii plus 0.1 Å, and hollows of different stacking aren't told apart. Wavenumbers are with the slab held still, so by the reduced mass the stretch of a bond to one of its atoms is too low, by up to about half where that atom is much the lighter. The layer is held still too, so the stretch of a heavy atom's bond to one of its light atoms can be several times too low. The layer serves as the surface. Its atoms stay near their places in the lowest arrangement found in which all touch the slab, and none of the slab's moves by over about 1.8 Å. Each energy is taken against that layer alone. Whatever the equation names is added to the whole layer. Whether such a layer would form, or last at a process's temperature, isn't tested here. Each reactant and product is at its lowest found, in a cell of its own with the whole layer.", "the_layer_alone_in_rev-vdW-DF2": {"copies_by_their_bonds": {"Al to 2 Al and 1 Sc": 12, "Al to 2 Al": 6, "Al to 1 Al": 6, "Al to 1 Al and 1 Sc": 6, "Al to 1 Sc": 1}, "contacts_of_bonding_length_between_copies": {"Al–Al": 93}}, "search": "The learned potential PET-MAD began 18 scans and 40 guesses with the bonds half made, and refined the lowest. DFT tried 3 of its lowest paths, and a lower one may exist. Moves between sites are taken to be faster than the step.", "known_errors": ["Against 15 barriers of small molecules on Ru, Rh, Ir and NiAl, derived from measurements (three are those of functionals that match molecular beams, one of them RPBE), the mean absolute error was 0.41 eV (46% of the mean size) in rev-vdW-DF2, 0.50 (55%) in r²SCAN+rVV10, 0.35 (39%) in optB88-vdW and 0.16 (18%) in RPBE. On average rev-vdW-DF2 put the 7 from the gas 0.56 eV (77%) too low, the 5 splittings on the surface 0.29 eV (31%) too low and the 3 recombinations 0.28 eV (22%) too high. In rev-vdW-DF2, 29 differences between them of over 0.2 eV (0.87 on average) were 58% off, and 86% had the right sign. So rev-vdW-DF2 missed our pass mark (0.2 eV and 25%, with differences under 50% off and 85% right in sign). RPBE met it. Trends between faces are barely tested. No measured case had a halogen, a precursor or a large ligand, or was on Mo or a silicide.", "In all 26 whole reactions that were checked against tabulated enthalpies (of metal halides, carbonyls and RuO₄), all four methods put the way from the gaseous precursor to the film too far uphill, by a mean 1.6 to 1.9 eV a molecule (47% to 57% of the mean size). Their spread doesn't show this error, and how it's shared among the steps is unknown.", "That check is of clean faces. Among spectators only two values were checked, water's binding among O on Ru and CO's barrier to burning among O on Rh (with 0.44 of a layer, against the measured 0.5), and the mean absolute error was 0.18 eV (20% of the mean size) in rev-vdW-DF2, 0.33 (37%) in r²SCAN+rVV10, 0.18 (21%) in optB88-vdW and 0.27 (30%) in RPBE. These are too few for a pass.", "A lower arrangement may exist. A fragment that is no step's reactant has seldom had such a start.", "Of 161 random states and tops on covered faces, a search twice as long from another seed found one lower by over 0.1 eV for 29 (18%), by 1.12 eV at most, and only a higher one for 25. It found one for 1 of the 2 that had none.", "In 14 random cases with no spin in the narrower cells, VASP's r²SCAN+rVV10 gave the saddles' heights over their two ends within 0.008 eV of this program's on average (1.0% of their mean size), and 0.04 eV at worst."], "outcome": "The top is a saddle that was converged on DFT's forces, with a negative curvature along its mode. DFT relaxations from its two sides gave the structures before and after it. Those could stop at 0.05 eV/Å, so either may be a shelf and no true minimum.", "top_above_the_reactants_eV": {"covered": {"rev-vdW-DF2": 0.84, "r²SCAN+rVV10": 0.81, "optB88-vdW": 0.88, "RPBE": 0.77, "range": "0.11 eV, 13% of their mean size (0.07 eV without RPBE)"}, "clean": {"rev-vdW-DF2": 0.49, "r²SCAN+rVV10": 0.51, "optB88-vdW": 0.54, "RPBE": 0.57}}, "top_above_the_free_molecule_eV": {"covered": {"rev-vdW-DF2": -1.77, "r²SCAN+rVV10": -1.73, "optB88-vdW": -1.93, "RPBE": -0.23, "range": "1.70 eV, 120% of their mean size (0.20 eV without RPBE)", "signs": "agree"}, "clean": {"rev-vdW-DF2": -1.54, "r²SCAN+rVV10": -1.62, "optB88-vdW": -1.59, "RPBE": 0.25}}, "rise_of_the_top_from_the_clean_face_eV": {"rev-vdW-DF2": -0.23, "r²SCAN+rVV10": -0.11, "optB88-vdW": -0.34, "RPBE": -0.48, "range": "0.37 eV, 128% of their mean size (0.23 eV without RPBE)", "signs": "agree"}, "rates": {"about": "By transition-state theory, at kT/h over the highest in free energy of the top and the two sides, with no tunnelling, diffusion or count of equivalent paths. Where two fragments meet, a constant is per site, and is to be multiplied by both coverages. The adsorbate's atoms vibrate harmonically on a rigid slab, with imaginary modes and those under 50 cm⁻¹ raised to that, which understates the entropy of what is loosely bound. They leave out the layer's own vibrations and the entropy of its arrangements. The products apart have no energy here, so no rise to them is counted.", "°C": [200, 300, 400], "forward": {"rev-vdW-DF2_zero_point_change_to_the_top_eV": -0.04, "rev-vdW-DF2_prefactor_over_the_top_at_300_°C_per_s": "1.8e+13", "log10_rate_constant_per_s": {"rev-vdW-DF2": [4.7, 6.3, 7.3], "r²SCAN+rVV10": [5.1, 6.5, 7.6], "optB88-vdW": [4.3, 5.9, 7.0], "RPBE": [5.5, 6.9, 7.9], "range": [1.2, 1.0, 0.9], "range_without_RPBE": [0.8, 0.6, 0.6]}}, "from_the_gas": {"about": "Of an ideal gas that is trapped at every collision, and then either leaves or takes this step, on 15 sites a nm².", "collisions_per_site_and_s_at_10_Pa": [6400.0, 5800.0, 5400.0], "log10_chance_per_collision": {"rev-vdW-DF2": [0.0, 0.0, 0.0], "r²SCAN+rVV10": [0.0, 0.0, 0.0], "optB88-vdW": [0.0, 0.0, 0.0], "RPBE": [-3.6, -3.8, -4.0], "range": [3.6, 3.8, 4.0], "range_without_RPBE": [0.0, 0.0, 0.0]}}}, "in_rev-vdW-DF2": {"apart": {"Al(N(CH3)2)3*": "Al to 3 Al; N to 1 Al (×2)"}, "along_the_path": {"before": {"eV_against_the_top_on_the_structures_mesh": -0.66, "parting_Al1–N6_Å": 1.99, "bonded": "Al to 3 Al; N to 1 Al (×2)"}, "top": {"eV_against_the_top_on_the_structures_mesh": 0.0, "parting_Al1–N6_Å": 3.15, "bonded": "Al to 3 Al; N to 1 Al (×2)"}, "after": {"eV_against_the_top_on_the_structures_mesh": -0.14, "parting_Al1–N6_Å": 4.23, "bonded": "Al to 4 Al; N to 1 Al (×2)"}}, "at_the_top": {"bonds_to_the_slab_Å": {"Al1–Al(l)": [2.64, 2.91, 3.06], "N6–Al(l)": [1.84], "N24–Al(l)": [1.98]}, "own_bonds_Å": {"C2–N6": 1.46, "N6–C7": 1.46, "Al1–N15": 1.8, "C11–N15": 1.45, "N15–C16": 1.45, "Al1–N24": 1.99, "C20–N24": 1.48, "N24–C25": 1.49}, "bader_charge_e": -1.11, "bader_charges_e": {"Al1": 1.35, "C2": 0.34, "N6": -1.39, "C7": 0.34, "C11": 0.34, "N15": -1.4, "C16": 0.36, "C20": 0.29, "N24": -1.51, "C25": 0.28}, "work_function_eV": {"the_layer_alone": 4.22, "with_it": 3.71}, "wavenumbers_cm-1": "79i 35 51 59 70 85 114 122 137 146 163 175 181 187 207 214 228 234 241 252 257 262 292 325 343 375 466 482 500 622 879 929 968 1011 1044 1047 1072 1073 1080 1089 1114 1117 1135 1140 1152 1202 1226 1249 1387 1387 1389 1407 1409 1411 1412 1414 1419 1423 1428 1434 1442 1444 1445 1455 1462 1466 2847 2850 2853 2855 2874 2884 2885 2904 2907 2911 2964 2966 2966 2971 2976 2993 3027 3051", "structure_Å": "Al1 0.00 0.00 4.68; C2 -2.43 3.03 6.44; H3 -3.48 3.34 6.66; H4 -1.94 3.88 5.93; H5 -1.93 2.88 7.41; N6 -2.38 1.83 5.62; C7 -3.12 0.74 6.24; H8 -2.68 0.47 7.22; H9 -4.18 1.01 6.42; H10 -3.10 -0.16 5.61; C11 -1.10 -2.37 5.87; H12 -0.50 -3.26 6.18; H13 -2.02 -2.37 6.48; H14 -1.39 -2.52 4.82; N15 -0.35 -1.14 6.03; C16 0.01 -0.93 7.42; H17 0.67 -1.74 7.80; H18 0.53 0.02 7.57; H19 -0.89 -0.93 8.07; C20 0.94 2.44 6.17; H21 0.71 2.05 7.17; H22 0.04 2.95 5.79; H23 1.75 3.18 6.26; N24 1.35 1.36 5.23; C25 2.62 0.76 5.71; H26 2.51 0.38 6.73; H27 2.92 -0.07 5.05; H28 3.43 1.52 5.70; Al(l) -0.49 0.79 2.21; Al(l) 0.60 -1.94 2.39; Al(l) 1.50 2.14 3.41; Al(l) -2.34 1.97 3.78"}}, "doubts": ["Some of these results are doubtful; see the notes after them."], "notes_on_the_results": {"doubts": ["Al(N(CH3)2)3* moves an atom of the slab or the layer by 0.89 Å, so it doesn't simply lie on the face as that was cut.", "The top moves distant atoms of the slab or the layer by up to 0.78 Å, so its energy may include a change of the face itself."]}, "run_times": ["a search for a fragment's layers with the learned potential PET-MAD (147 atoms): 6,110 s on 16 vCPUs (AMD EPYC).", "anneals by molecular dynamics, and relaxations with a learned potential, and not DFT, 2 runs (143 to 144 atoms): 109 to 143 s each on one shared H100.", "relaxations with a learned potential, and not DFT, 2 runs (143 to 144 atoms): 2 s each on one shared H100.", "rev-vdW-DF2 relaxation of a slab in our DFT code, 8 runs (143 to 144 atoms): 79 to 552 s each on 16 vCPUs (AMD EPYC, Intel Xeon).", "rev-vdW-DF2 single point on a slab in our DFT code, with a search for lower electronic states, 4 runs (143 to 171 atoms): 38 to 552 s each on 16 vCPUs (AMD EPYC, Intel Xeon).", "a search for a fragment's poses with the learned potential PET-MAD (171 atoms): 2,378 s on 16 vCPUs (AMD EPYC).", "a search for a step's saddles with the learned potential PET-MAD (171 atoms): 2,904 s on 16 vCPUs (AMD EPYC).", "rev-vdW-DF2 search for a saddle and its ends in our DFT code, with the learned potential PET-MAD choosing the steps (171 atoms): 4,002 s on 16 vCPUs (AMD EPYC).", "r²SCAN+rVV10 single point on a slab in our DFT code, with a search for lower electronic states, 2 runs (143 to 171 atoms): 131 to 218 s each on 16 vCPUs (AMD EPYC).", "optB88-vdW single point on a slab in our DFT code, with a search for lower electronic states, 2 runs (143 to 171 atoms): 74 to 146 s each on 16 vCPUs (AMD EPYC, Intel Xeon).", "RPBE single point on a slab in our DFT code, with a search for lower electronic states, 2 runs (143 to 171 atoms): 101 to 176 s each on 16 vCPUs (Intel Xeon).", "rev-vdW-DF2 force constants of an adsorbate by finite differences in our DFT code, 5 runs (171 atoms): 1,219 to 2,676 s each on 16 vCPUs (AMD EPYC, Intel Xeon)."]}